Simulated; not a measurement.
{"formula": "SmNi2Sb2", "space_group": "P4/nmm", "property": "plasma frequency and Fermi velocity", "method": {"name": "r²SCAN", "program": "Our DFT code and BoltzTraP2 26.3.1", "known_error": "In our tests on 28 metals, its plasma frequencies missed the measured ones by 13% in the median and were mostly too high, most of all in the magnets Fe and FeSn, at 1.7 and 2.6 times the measured."}, "notes": ["BoltzTraP2 interpolated the bands from 1680 irreducible k-points. The sums over the Fermi surface are at 300 K, without spin–orbit coupling. The plasma frequency is Drude's, unscreened. All electrons are taken to have one mean free path λ, which isn't calculated. Correlations that make electrons heavier are left out.", "The remaining notes are on the crystal's structure and ground state.", "Sm is calculated as trivalent, with its 4f electrons held in the core, so their moment and levels are left out. Its PAW file is pslibrary's, regenerated with an added f projector that was set by agreement with VASP.", "The ground state's values with spin–orbit coupling are our DFT code's without it, plus the changes that VASP finds in r²SCAN, since our DFT code can't add it with our PAW files that hold 4f electrons in the core."], "caution": "The crystal's structure or ground state is in some doubt; see the notes after the results.", "values": {"plasma_frequency_eV": 3.82, "rms_fermi_velocity_1e5_m_per_s": 5.36, "resistivity_times_mean_free_path_1e-16_ohm_m2": 19.3, "lowest_plasma_frequency_eV": 3.29, "highest_plasma_frequency_eV": 4.05, "resistivity_times_mean_free_path_along_best_axis_1e-16_ohm_m2": 16.7, "resistivity_times_mean_free_path_along_worst_axis_1e-16_ohm_m2": 27.6}, "structure": {"origin_choice": 2, "cell": {"a": 4.432, "c": 9.908}, "sites": [["Sm", "2c", 0.25, 0.25, 0.2378], ["Ni", "2a", 0.75, 0.25, 0], ["Ni", "2c", 0.25, 0.25, 0.6237], ["Sb", "2b", 0.75, 0.25, 0.5], ["Sb", "2c", 0.25, 0.25, 0.874]], "relaxed_in": "r²SCAN", "starting_structure": "a calculated one from the Materials Project"}, "ground_state": {"method": "r²SCAN", "program": "our DFT code", "energy_above_hull_meV_per_atom": 26, "magnetic_order_without_4f_moments": "none"}, "notes_on_the_results": {"notes": ["The plasma frequency is 4.05 eV in the ab plane and 3.29 along c, with a root mean square of 3.82. On their own k-mesh, these sums have 0.38 states per eV and atom at the Fermi level.", "The resistivity times λ is 16.7 × 10⁻¹⁶ Ω m² in the ab plane and 27.6 along c, with a harmonic mean of 19.3.", "The remaining notes are on the crystal's structure and ground state.", "Learned potentials relaxed some other structures of this formula and put them higher, and DFT didn't calculate them, so one may still be lower."]}, "run_times": {"this_property": ["Our DFT code, r²SCAN single point with band energies (10 atoms, 256 k-points, bands at 50 k-points): 20 s on 4 vCPUs (AMD EPYC).", "Our DFT code, r²SCAN single point with band energies, 9 runs (10 atoms, 256 k-points): from 14 s (bands at 320 k-points) to 34 s (bands at 840 k-points) on 16 vCPUs (AMD EPYC), summing to 3.4 min.", "BoltzTraP2, band interpolation and Boltzmann transport, 5 runs (10 atoms, 7 bands): from 3 s (50 irreducible k-points) to 21 s (1,680 irreducible k-points) on 4 vCPUs (Intel Xeon), summing to 39 s.", "Together these used 58 vCPU-minutes."]}}